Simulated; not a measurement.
{"formula": "BaMnIrP2", "space_group": "I-4m2", "property": "magnetocrystalline anisotropy and orbital moments", "method": {"name": "r²SCAN with spin–orbit coupling, in the projected form, by second variation, summed by tetrahedra", "program": "dft", "known_error": "On 20 ferromagnetic metals in our tests, given their measured structures and orders, it had the measured easy direction for 16 and the anisotropy constant within a factor of two for 10, but another order can reverse its sign. r²SCAN has no unique form for spins that can tilt. On 60 random magnets with small cells, in the DFT code but with smearing, older PAW data and coarser k-meshes, the spin–orbit part in its multicollinear form, which we trust less, differed from the projected form's by a median of 21%, and had the other sign for 6. In the projected form, second variation came within 10% of self-consistent runs for 56 of the 58 of those that had both."}, "notes": ["In the calculated order, spins are opposed in all of the Mn–Mn pairs at 3.98 Å and in none at 5.62 Å. The real crystal's pattern can be another.", "With so heavy an element, second variation can be a third off a self-consistent result.", "The anisotropy is for 0 K, and includes the dipolar energy. We haven't tested the orbital moments against measurements.", "The remaining notes are on the crystal's structure and ground state.", "r²SCAN can give a metal moments that are too large, or that the real one lacks, and can choose the wrong order."], "structure": {"cell": {"a": 3.975, "c": 12.633}, "sites": [["Ba", "2a", 0, 0, 0], ["Mn", "2c", 0, 0.5, 0.25], ["Ir", "2d", 0, 0.5, 0.75], ["P", "4e", 0, 0, 0.3493]], "relaxed_in": "r²SCAN", "starting_structure": "a calculated one from the Open Quantum Materials Database"}, "values": {"anisotropy_constant_MJ_per_m3": -9.41, "anisotropy_energy_meV_per_magnetic_atom": -5.9, "easy_plane_at_right_angles_to": "c", "direction_is_clear_of_the_k_point_error": true, "orbital_moments_μB": {"spins along c": {"Mn": -0.015}, "spins along [1 −1 0]": {"Mn": 0.054}}}, "ground_state": {"method": "r²SCAN", "program": "dft", "energy_above_hull_meV_per_atom": 70, "magnetic_order": "antiferromagnetic"}, "notes_on_the_results": {"notes": ["Spin–orbit coupling is added to the collinear state by second variation. In r²SCAN the spin moments within atomic spheres are Mn ±2.98 μB.", "The spins lie in the plane at right angles to c. Along c they cost 5.86 meV per magnetic atom more, so K = −9.41 MJ/m³, to within about 0.29 from the k-points and how they are summed. Within the plane, [1 −1 0] is easier than [110] by 0.38 meV per magnetic atom. The order has less symmetry than the crystal, and this is for the domain whose spins are reversed by the shortest step along [1 −1 1] and kept by that along [111].", "In meV per magnetic atom, the energy along [1 −1 0] less that along c is made of −5.52 from spin–orbit coupling in second variation with smearing, −0.36 from removing the smearing and +0.02 from the dipolar fields between the atoms (without a sample's shape). Half the change in each element's spin–orbit energy is Ba −0.10, Mn +0.76, Ir −5.32, P +0.10. That splits what two elements cause together equally between them, and would add up to the first part if second order were exact.", "Orbital moments are means over a site's atoms, projected on orthogonalised (Löwdin) atomic orbitals, in second variation, and positive where parallel to the atom's spin.", "The dipolar part is summed over the spin density of the run without spin–orbit coupling. It leaves out each atom's field on itself, taking an atom to be all the points that lie nearest to it.", "In its projected form, r²SCAN sees the spin density only along the direction that is being tested, so a tilt of the spins away from that direction has no exchange field.", "The finest k-mesh has 2,048 points. The directions' energies are summed on it by tetrahedra, which have no smearing but converge more slowly with the k-mesh. The density, the spin and orbital moments and the elements' shares have a Gaussian smearing of 0.1 eV. The PAW data and the cutoff, of 627 eV, are the defaults of the DFT code."]}, "run_times": {"this_property": ["r²SCAN single point (10 atoms, 256 k-points, spin-polarised): 81 s on 4 vCPUs (Intel Xeon).", "NumPy and SciPy, dipolar sum over the spin density: 10 s on 4 vCPUs (Intel Xeon).", "r²SCAN single point with force-theorem magnetic anisotropy, continued from the converged state, 2 runs (10 atoms, 256 k-points, spin-polarised): 5.5 min and 21 min (2,048-point k-mesh for the non-self-consistent bands) on 4 vCPUs (Intel Xeon).", "Together these used 1.9 vCPU-hours."]}}